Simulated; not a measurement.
{"formula": "La2NiMnO6", "space_group": "R-3", "property": "phonon spectrum", "method": {"name": "harmonic phonons by finite displacements in r²SCAN+U", "program": "The DFT code for the forces and phonopy 4.13 for the interpolation, with our own scripts for the force constants and sums", "known_error": "In our tests of r²SCAN on magnetic insulators, mostly with a U, the highest optical frequency at Γ, without any longitudinal shift, was typically 1% from the measured one and at worst 35% (17 crystals), and the entropy, which lacks the spins' part, up to 22% too low (4)."}, "notes": ["The force constants are from frozen waves at 4 distinct wavevectors, on a superlattice that is at least 10 Å across.", "The LO–TO splitting is from Born charges and ε∞ found by perturbation theory with PBEsol+U, on the crystal as relaxed in PBEsol+U, with a U of 3.9 eV on Mn and 6.2 eV on Ni, so the longitudinal modes and the highest frequency are less sure than the rest.", "The sums over the modes are given whether or not the crystal survives to each temperature, and leave out anharmonicity, thermal expansion and the spins' part.", "An instability between the calculated wavevectors could be missed, as could a weak one to a uniform strain.", "The Debye temperature is that of a Debye spectrum with the same mean frequency, and can lie far from the usual one, which rests on the sound waves.", "The dispersion's lines are in the reciprocal axes of the conventional cell, and run from Γ up to the wave that doubles the primitive cell. A point with * is interpolated, which is least sure for the lowest branches, and can make a real mode imaginary. At ζ = 0 the longitudinal modes have their shift for that direction.", "Wavevectors q are in the reciprocal axes of the conventional cell.", "The remaining notes are on the crystal's structure and ground state.", "In our tests on oxides, the gap in r²SCAN with a U missed measured ones by 0.5 eV on average, and was about as often too wide as too narrow.", "r²SCAN+U can choose the wrong magnetic order, or give one to a crystal that really has none."], "values": {"has_imaginary_modes": false, "highest_frequency_cm-1": 686, "optical_frequencies_at_gamma_cm-1": [51, 51, 120, 129, 164, 164, 166, 166, 260, 260, 267, 272, 306, 306, 376, 385, 406, 418, 418, 432, 432, 530, 530, 555, 580, 580, 666], "frequencies_at_zone_boundary_cm-1": {"q = (0, 1/2, 1)": [63, 81, 98, 115, 125, 128, 175, 176, 188, 217, 223, 240, 267, 280, 307, 320, 324, 342, 374, 384, 415, 440, 492, 496, 530, 555, 573, 582, 618, 649], "q = (1/2, 0, 1/2)": [83, 87, 103, 109, 115, 122, 150, 160, 176, 193, 236, 246, 262, 263, 267, 311, 320, 358, 367, 401, 413, 422, 500, 506, 527, 535, 557, 566, 665, 686], "q = (0, 0, 3/2)": [107, 107, 107, 107, 116, 128, 190, 190, 202, 202, 239, 256, 263, 263, 301, 323, 323, 349, 407, 407, 427, 427, 443, 457, 529, 529, 567, 567, 656, 682]}, "dispersion_cm-1": {"(ζ, 0, 0)": {"ζ = 0": [0, 0, 0, 51, 51, 120, 129, 164, 166, 166, 199, 260, 266, 267, 272, 306, 336, 376, 385, 406, 418, 432, 432, 488, 530, 530, 555, 580, 663, 666], "ζ = 3/4*": [83, 94, 103, 110, 129, 132, 171, 177, 185, 199, 216, 250, 264, 279, 289, 310, 329, 359, 380, 404, 413, 422, 472, 487, 529, 535, 556, 583, 653, 670], "ζ = 3/2": [63, 81, 98, 115, 125, 128, 175, 176, 188, 217, 223, 240, 267, 280, 307, 320, 324, 342, 374, 384, 415, 440, 492, 496, 530, 555, 573, 582, 618, 649]}, "(ζ, ζ, 0)": {"ζ = 0": [0, 0, 0, 51, 51, 120, 129, 164, 166, 166, 199, 260, 266, 267, 272, 306, 336, 376, 385, 406, 418, 432, 432, 488, 530, 530, 555, 580, 663, 666], "ζ = 1/3*": [73, 90, 92, 107, 122, 134, 165, 181, 185, 210, 230, 236, 252, 264, 304, 309, 312, 357, 374, 398, 413, 429, 497, 503, 527, 549, 556, 573, 657, 659], "ζ = 1/2": [63, 81, 98, 115, 125, 128, 175, 176, 188, 217, 223, 240, 267, 280, 307, 320, 324, 342, 374, 384, 415, 440, 492, 496, 530, 555, 573, 582, 618, 649]}, "(0, 0, ζ)": {"ζ = 0": [0, 0, 0, 51, 51, 120, 164, 164, 166, 166, 192, 260, 260, 267, 306, 306, 316, 376, 398, 418, 418, 419, 432, 432, 530, 530, 580, 580, 648, 666], "ζ = 3/4*": [68, 68, 103, 103, 113, 115, 170, 170, 182, 182, 192, 267, 267, 276, 302, 310, 310, 368, 412, 412, 421, 431, 431, 437, 528, 528, 575, 575, 651, 676], "ζ = 3/2": [107, 107, 107, 107, 116, 128, 190, 190, 202, 202, 239, 256, 263, 263, 301, 323, 323, 349, 407, 407, 427, 427, 443, 457, 529, 529, 567, 567, 656, 682]}}, "density_of_states": {"bin_width_cm-1": 40, "percent_of_modes": [0, 4, 12, 6, 10, 6, 9, 8, 4, 6, 9, 2, 5, 8, 5, 0, 6, 0]}, "mean_frequency_cm-1": 324, "mean_frequency_by_element_cm-1": {"La": 128, "Ni": 248, "Mn": 351, "O": 398}, "debye_temperature_of_the_mean_frequency_K": 621, "widest_gap_cm-1": 35, "branch_groups": [{"branches": 17, "range_cm-1": [0, 336], "kinetic_energy_percent": {"O": 40, "La": 35, "Ni": 17}}, {"branches": 7, "range_cm-1": [342, 509], "kinetic_energy_percent": {"O": 81, "Mn": 16}}, {"branches": 4, "range_cm-1": [526, 583], "kinetic_energy_percent": {"O": 90}}, {"branches": 2, "range_cm-1": [618, 686], "kinetic_energy_percent": {"O": 93}}], "zero_point_energy_meV_per_atom": 60.2, "vibrational_free_energy_meV_per_atom": {"50 K": 60, "100 K": 58, "200 K": 48, "298 K": 30, "600 K": -62, "1000 K": -241}, "vibrational_entropy_J_per_K_mol_atoms": {"50 K": 1.5, "100 K": 5.4, "200 K": 14.0, "298 K": 21.2, "600 K": 36.6, "1000 K": 48.8}, "isochoric_heat_capacity_J_per_K_mol_atoms": {"50 K": 3.3, "100 K": 8.6, "200 K": 16.1, "298 K": 19.9, "600 K": 23.4, "1000 K": 24.4}, "isochoric_specific_heat_at_298_K_J_per_g_K": 0.408, "mean_on_site_force_constant_N_per_m": {"La": 171, "Ni": 234, "Mn": 465, "O": 174}, "rms_displacement_along_one_axis_at_298_K_Å": {"La": 0.072, "Ni": 0.06, "Mn": 0.054, "O": 0.09}, "rms_displacement_along_one_axis_at_0_K_Å": {"La": 0.034, "Ni": 0.036, "Mn": 0.033, "O": 0.059}, "rms_displacement_by_axis_at_298_K_Å": {"La": {"c": 0.073, "perpendicular to c": 0.072}, "Ni": {"c": 0.059, "perpendicular to c": 0.06}, "Mn": {"c": 0.054, "perpendicular to c": 0.054}, "O": {"c": 0.098, "perpendicular to c": 0.086}}}, "structure": {"cell": {"a": 5.521, "c": 13.227}, "sites": [["La", "6c", 0, 0, 0.2501], ["Ni", "3a", 0, 0, 0], ["Mn", "3b", 0, 0, 0.5], ["O", "18f", 0.0127, 0.4463, 0.2483]], "relaxed_in": "r²SCAN+U (U = 2.4 eV on Ni and 1.7 eV on Mn)", "starting_structure": "a calculated one from the Open Quantum Materials Database"}, "ground_state": {"method": "r²SCAN+U", "program": "dft", "energy_above_hull_meV_per_atom": 0, "magnetic_order": "ferromagnetic"}, "notes_on_the_results": {"notes": ["The optical frequencies at Γ are without the shift of the longitudinal modes, which takes none above the highest.", "The zone's boundary is listed only where a wave doubles the cell. The softest mode there has 73% of its kinetic energy on La and 27% on O. O moves furthest.", "The forces are those of its calculated ferromagnetic order at 0 K."]}, "run_times": {"this_property": ["r²SCAN+U single point (10 atoms, 6×6×6 k-mesh, spin-polarised): 26 s on 4 vCPUs (AMD EPYC).", "r²SCAN+U single point, 50 runs (spin-polarised): from 19 s (10 atoms, 6×6×6 k-mesh) to 45 s (20 atoms, 108 k-points) on 16 vCPUs (AMD EPYC), summing to 29 min.", "PBEsol+U single point, 2 runs (10 atoms, spin-polarised): 10 s (80 k-points) and 14 s (7×7×7 k-mesh) on 4 vCPUs (AMD EPYC).", "PBEsol+U relaxation (10 atoms, 80 k-points, spin-polarised, 5 steps): 14 s on 4 vCPUs (AMD EPYC).", "PBEsol+U single point with band energies (10 atoms, 7×7×7 k-mesh, bands at 92 k-points, spin-polarised): 11 s on 16 vCPUs (AMD EPYC).", "PBEsol+U single point with band energies (10 atoms, 7×7×7 k-mesh, bands at 14 k-points, spin-polarised): 15 s on 4 vCPUs (AMD EPYC).", "PBEsol+U DFPT permittivity and Born charges with their ground state (10 atoms, 5×5×5 k-mesh, 6×6×6 k-mesh for the field's response in a reduced basis, 10×10×10 k-mesh for the sum of the electric susceptibility, spin-polarised): 1.9 min on 16 vCPUs (AMD EPYC).", "phonopy, phonon spectrum and thermal properties from given force constants (10 atoms): 4 s on 4 vCPUs (AMD EPYC).", "phonopy, phonon density of states from given force constants (10 atoms): 2 s on 4 vCPUs (AMD EPYC).", "phonopy, phonon dispersion from given force constants (10 atoms): 2 s on 4 vCPUs (AMD EPYC).", "Together these used 8.4 vCPU-hours."]}}